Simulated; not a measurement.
{"formula": "Tl3PuF7", "space_group": "Cm", "property": "effective masses", "method": {"name": "r²SCAN without spin–orbit coupling or phonons, as the bare bands' conductivity masses, averaged over each edge's carriers at 300 K", "program": "The DFT code and BoltzTraP2 26.3.1"}, "notes": ["A carrier's mass is the harmonic mean over directions.", "The distance to the next band is the least at one k-point, among the states within 0.1 eV of the edge.", "A density-of-states mass is that of one band with both spins which would hold as many carriers.", "The moments are held in their order, which a real crystal may have lost at 300 K. Another order, even of nearly the same energy, can halve or double a heavy mass.", "Values are capped at 50 mₑ. A heavier mass is only rough, and the interpolation's noise can make it far too light.", "In reality an actinide's 5f bands are much changed by spin–orbit coupling and by correlation, which are left out, so the figures for any edge that is made of them are only a rough guide.", "Coordinates of k are in the reciprocal axes of the conventional cell.", "The remaining notes are on the crystal's structure and ground state.", "A partly filled 5f shell has several states in r²SCAN, and a calculation can end in one that is up to 0.1 eV per atom above the lowest, with another gap and another ranking of the magnetic orders.", "r²SCAN puts the filled 5f levels of plutonium too high and the empty ones too low, so the real gap may be much wider than r²SCAN's, as it was by 1.5 to 2 eV in our tests of three dioxides.", "r²SCAN can choose the wrong magnetic order, or give one to a crystal that really has none."], "caution": "Some of these results are doubtful; see the notes after them.", "values": {"electron_mass_mₑ": "over 50", "electron_masses_by_direction_mₑ": {"at 10° from the normal to the ab plane": "over 50", "at 10° from a": "over 50", "along b": "over 50"}, "electron_density_of_states_mass_mₑ": 18, "effective_density_of_conduction_states_at_300_K_per_cm3": 1.8e+21, "conduction_bottom_at": "Γ", "distance_to_the_next_conduction_band_of_its_spin_eV": 0.14, "distance_to_the_conduction_bottom_of_the_other_spin_eV": 0.91, "hole_mass_mₑ": 17, "hole_masses_by_direction_mₑ": {"along c": 14, "along b": 16, "normal to the bc plane": 30}, "hole_density_of_states_mass_mₑ": 10, "effective_density_of_valence_states_at_300_K_per_cm3": 8e+20, "valence_top_at": "near k = (0, 0.67, 0.5)", "distance_to_the_next_valence_band_of_its_spin_eV": 0.01, "distance_to_the_valence_top_of_the_other_spin_eV": 0.65}, "structure": {"cell": {"a": 8.532, "b": 8.444, "c": 7.022, "beta": 118.59}, "sites": [["Tl", "2a", 0, 0, 0], ["Tl", "4b", -0.0059, 0.2471, 0.5257], ["Pu", "2a", 0.5431, 0, 0.0624], ["F", "2a", 0.3964, 0, 0.2555], ["F", "2a", 0.6298, 0, 0.8081], ["F", "2a", 0.8491, 0, 0.234], ["F", "4b", 0.1362, 0.2763, 0.2553], ["F", "4b", 0.3608, 0.1777, 0.8469]], "relaxed_in": "r²SCAN", "starting_structure": "a calculated one from the Alexandria database"}, "ground_state": {"method": "r²SCAN", "program": "dft", "energy_above_hull_meV_per_atom": 10, "magnetic_order": "ferromagnetic", "kind_of_order_is_decided_in_this_method": false}, "notes_on_the_results": {"notes": ["Electrons, whose edge lies at Γ: 78 mₑ at 10° from the normal to the ab plane, 230 at 10° from a and 250 along b, with a harmonic mean of 140. Their density-of-states mass, that of one band with both spins which would hold as many carriers as all their valleys do, is 17.6 mₑ. At the edge's own wavevector, the next band of its spin lies 0.19 eV higher. Among the states within 0.1 eV of the edge, that vertical distance falls to about 0.14 eV. The other spin's edge lies about 0.91 eV higher.", "HSE06 puts the valence top at zone-boundary point k = (0.5, 0.5, 0), so the holes' masses may differ from these.", "The gap of these bands, 1.63 eV, is well under HSE06's, 3.13, so their edges may be other states than the real ones, or have other shapes.", "The remaining notes are on the crystal's structure and ground state.", "The crystal's relaxation moved far from the starting structure.", "The ground state's moments on plutonium are the spins alone, without the orbital moments that spin–orbit coupling brings. The real moments on plutonium, and their order, may be quite different, or they may vanish.", "The magnetic order is undecided, since the lowest states are too close to rank with confidence."], "on_the_method": {"known_error": "We have no test on magnets or on bands as narrow as its electrons' and holes', whose masses depend strongly on the functional, and whose real carriers often hop as small polarons."}}, "run_times": {"this_property": ["r²SCAN single point with band energies, 5 runs (11 atoms, 6×6×6 k-mesh, spin-polarised): from 52 s (bands at 72 k-points) to 4.6 min (bands at 320 k-points) on 16 vCPUs, summing to 11 min.", "BoltzTraP2, band interpolation and Boltzmann transport (11 atoms, 7 bands, 269 irreducible k-points): 8 s on 4 vCPUs (Intel Xeon).", "Together these used 2.9 vCPU-hours."]}}